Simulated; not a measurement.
{"formula": "LaNbO4", "space_group": "I4_1/a", "property": "point defect", "of": {"defect": "interstitial H"}, "method": {"name": "r²SCAN supercell at one k-point, searched from several starting structures in PBEsol, corrected for its size, and set against HSE06's band edges", "program": "VASP 6.6.1, with our DFT code for the band edges and the permittivity, our DFT code for the search for higher spins, and pydefect 0.10.1 for the correction", "known_error": "Hydrogen's levels were 0.07 eV from measured ones on average in eight semiconductors, though in wide gaps it came out deep where a shallow state is also seen; formation energies were 0.5 eV off for Schottky and Frenkel pairs, nearly all in halides, and a like calculation of neutral oxygen vacancies was 0.8 eV off."}, "notes": ["Charges from +1 to −3 were calculated, in a supercell of 60 atoms whose images lie 10.3 Å apart. There, at one mean-value k-point, away from Γ, VASP relaxed 16 defect structures with PBEsol, and then, with r²SCAN, the best at each charge that the defect held. A relaxation stops, often at its first step in the second functional, once it is predicted to gain under 4 meV more in the first or 8 meV in the second, and that gain is counted. One that runs out of steps may have up to 50 meV left. The size correction (after Kumagai and Oba) uses a static permittivity of 13.6 to 18.4 by axis.", "The remaining notes are on the crystal's structure and ground state.", "In a wide-gap oxide of Ti, V, Nb, Ta, Mo or W, the gap in r²SCAN is typically 0 to 15% below the measured edge of absorption, by our tests."], "caution": "Some of these results are doubtful; see the notes after them.", "structure": {"origin_choice": 2, "cell": {"a": 5.406, "c": 11.625}, "sites": [["La", "4a", 0, 0.25, 0.125], ["Nb", "4b", 0, 0.25, 0.625], ["O", "16f", 0.1609, 0.0067, 0.7109]], "relaxed_in": "r²SCAN", "starting_structure": "a calculated one from the Materials Project"}, "values": {"host_band_gap_eV": 5.78, "stable_charges": [1, -1], "further_charges_may_be_stable": true, "transition_levels": [{"charges": "+1/-1", "above_valence_band_eV": 3.95, "below_conduction_band_eV": 1.82}], "formation_energy_with_fermi_level_at_valence_band_top_eV": {"+1": -1.9, "0": 2.48, "-1": 6.01}, "formation_energy_with_fermi_level_in_mid_gap_eV": 0.99, "growth_for_these_energies": {"favours_the_defect": "most", "chemical_potentials_from_elements_at_0_K_eV": {"H": -0.71}, "in_equilibrium_with": ["H₂ gas at 1000 K and 1 bar"]}, "capture_of_a_carrier": {"charge_before": -1, "captures": "hole", "zero_phonon_line_eV": 3.53, "relaxation_energy_eV": 2.23, "mean_phonon_energy_meV": null, "huang_rhys_factor": null, "classical_barrier_to_nonradiative_capture_eV": null, "emission_peak_if_radiative_eV": 1.3, "emission_width_at_300_K_eV": 0.87}}, "ground_state": {"method": "r²SCAN", "program": "our DFT code", "energy_above_hull_meV_per_atom": 0, "magnetic_order": "none"}, "notes_on_the_results": {"notes": ["Aligned by the mean electrostatic potential, HSE06's valence-band top lies 0.69 eV below r²SCAN's, and its conduction-band bottom 0.45 eV above r²SCAN's, whose gap is 4.63 eV with the supercell's settings. Unless it is said below, a deep level stays put while those edges move, so its depth changes by that edge's shift.", "The level (+1/−1) takes more than one electron at once (negative U), and there the charge 0 lies 0.42 eV higher.", "At a charge of +1, it has 1 O at 1.00 Å. At a charge of −1, it has 1 Nb at 1.87 Å, 2 O at 2.19 to 2.24 Å and 1 La at 2.44 Å. At a charge of −3, with two unpaired electrons and 76% of the atoms' spin on two Nb, it has 1 Nb at 1.86 Å, 1 O at 2.23 Å and 1 La at 2.47 Å.", "Where a closed shell's last filled and first empty orbitals lay close in energy and were at least partly localised, our DFT code relaxed it in r²SCAN both without spin and as a triplet. For the charge of −3, where they lay 0.16 eV apart, the triplet was then relaxed in VASP too, and there it lies 1.29 eV lower than the closed shell once the spread carriers have moved with the band edges (0.39 eV lower before), and so takes its place. No state with opposed spins and no net moment was sought.", "At a charge of −1 the defect can capture a hole from the valence-band top, which frees 3.53 eV. The atoms then rearrange, by 10.1 amu^½ Å in mass-weighted distance, and give 2.23 eV to phonons, so the emission peaks at 1.30 eV. Of that relaxation, 0.33 eV is the correction for the cell's size, mostly for the ions' polarisation beyond it. The motion and its forces are only those within the cell. An atom moves by 1.5 Å or more, so that distance is too long if a like site lies nearer. By the forces that set off that motion, the phonons' mean energy is 40 meV, and so the Huang–Rhys factor is 56. That makes the band 0.71 eV wide at half its height in the cold, and 0.87 eV at 300 K. The two states' parabolas cross 0.19 eV up, which is the classical barrier to capture without light. Any error in HSE06's gap passes into these energies. This capture is at the level (0/−1), 3.53 eV above the valence-band top and 2.24 eV below the conduction-band bottom. That isn't among the levels above, since the state at a charge of 0 seems to miss being stable by 0.42 eV (which isn't settled) where it comes nearest. In that state, with one unpaired electron and 84% of the atoms' spin on one Nb, it has 1 O at 0.99 Å. One pair of parabolas doesn't describe so long a move, so the phonons' energy, the Huang–Rhys factor and the barrier can't be trusted. The hole is taken from its band's edge, though by this method it first traps itself in this crystal, by 0.49 eV, which would lower the zero-phonon line by as much. In our tests in GaN, this method's emission peaks were 0.15 to 0.9 eV too low.", "This method gives each carrier all of its band edge's move from r²SCAN to HSE06, or none of it, though a carrier may really take a part. Carriers in a wide orbital are given all of it, which raises the calculated state by 0.5 eV at a charge of −2, and may be too much. So the energy at a charge of −2 turns on that, and isn't settled.", "A charge more negative than −1 would be unusual for this defect, and isn't counted. Its last electrons may be trapped on the host's atoms beside it. The charge −2 misses being stable by 0.53 eV. But its electron is taken to move with the conduction-band bottom from r²SCAN to HSE06, which adds 0.45 eV, while those at −3 aren't, in much the same structure. So it may be stable, and its energy and levels aren't settled. Whether a charge more negative than −1 is stable isn't known, since that turns on an energy that this method can't give.", "These numbers aren't settled, and are only for information. With the Fermi level at the valence-band top, the formation energy came out at 11.68 eV at a charge of −2 and 16.29 eV at −3. Counted from the valence-band top, the runs put the level (−1/−3) at 5.14 eV.", "H₂ is taken as no richer than at 1000 K and 1 bar, and all else is at 0 K. Steam and hydrogen's other gaseous compounds are counted only as solids at 0 K, so in a crystal that hydrogen reduces easily the true formation energy is higher. With the Fermi level less than 1.90 eV above the valence-band top its energy is below zero, so it would form until it had pushed the Fermi level back.", "Each charge's spin was chosen in PBEsol, unless a triplet was run as above, and at a k-point that splits degenerate levels, so a higher one may be the true one. Only its likeliest places were calculated, so a lower one may have been missed. Only the nearest neighbours are listed, so longer bonds may be left out. In such a compound of Nb, HSE06's gap may be too wide as well as too narrow, and the levels' depths err with it. The edges' error also passes into the formation energies of charged states, and of those with a shallow or localised carrier."]}, "run_times": {"this_property": ["Our DFT code, r²SCAN single point (12 atoms, 75 k-points): 7 s on 4 vCPUs (AMD EPYC).", "Our DFT code, HSE06 single point with band energies (12 atoms, 32 k-points, bands at 4 k-points): 38 s on 16 vCPUs (AMD EPYC).", "Our DFT code, r²SCAN single point with band energies (12 atoms, 128 k-points, bands at 4 k-points): 9 s on 4 vCPUs (AMD EPYC).", "Our DFT code, r²SCAN DFPT Γ-point phonons, permittivity and Born charges with their ground state (12 atoms, 75 k-points, further k-points of its own for the field's response): 29 s on 16 vCPUs (AMD EPYC).", "pydefect, finite-size charge corrections, 21 runs: 2 to 6 s each on 4 vCPUs (AMD EPYC), summing to 54 s.", "Our DFT code, r²SCAN relaxation of a supercell's atoms, to compare its spins, 2 runs (61 atoms, 1 k-point): 2.1 min (5 steps) and 14 min (spin-polarised, 8 steps) on 4 vCPUs (Intel Xeon).", "Its runs, timed or not, include those on the perfect crystal, and any on an element, but not those behind its hull of competing phases."]}}